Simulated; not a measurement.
{"material": "Fe(110) on PbO(001) (litharge structure)", "family": "metal films on oxides and halides", "design": {"metal": "Fe(110)", "substrate": "PbO(001)"}, "interface": "Fe(110) on PbO(001) (litharge structure)", "metal_structure": "bcc", "model": "A clean film on a clean face, at 0 K. It is strained to a common cell with at least six of its atoms to a layer, and never to a smaller one or a multiple of that, even where the two lattices match, so it usually meets the face at many different sites. The work of adhesion is the work to part them, or twice the metal's surface energy if that is less. The contact angle follows from it by the Young–Dupré equation.", "method": "r²SCAN+rVV10 with PAW at 450 eV, in the DFT code. The learned potential PET-MAD searched for the face's reconstruction and the film's placing, and DFT relaxed the lowest that it found, with the ceramic's lower half held and the film's outer layers rigid. There is no dipole correction. Each material's crystal and surface energy, and an insulator's band edges, were calculated once beforehand, and aren't among this design's timed runs.", "check_against_measurements": {"summary": "The work of adhesion was compared with published wetting, mostly read at second hand (Harding 1970, Ogino 1973, Li 1992, Gladkikh 2015, and others). Nearly all is of liquid drops, whose works were divided by 0.78, the median ratio of the liquids' measured tensions to the calculated surface energies. On 46 pairs, changes were 0.73 J/m² off, against 0.84 for predicting none, but changes of substrate alone were no better than predicting none, and Fe, Co and Ni on silica came out about 1 J/m² too low. So the least change is supported only for a change of metal. A single contact angle, fitted to all pairs, does better, at 0.60. Pairs that reacted in the laboratory were left out, though some are allowed here, such as Ti on MgO. The angle was not scored, and the height and the barrier are unchecked. Three pairs that were found later, on Y₂O₃ and BaTiO₃, were missed by 0.4 to 0.6 J/m², and leave those figures nearly as they are. Only 16 of the listed crystals were compared, so the rest are unchecked, as are films of Sb, Bi and compounds.", "properties": {"work of adhesion": {"bar": "missed, with an error in a change of 0.73 J/m² where at most 0.45 was allowed, and 73% of signs right where 80% were needed", "least_change_taken_as_resolved": "0.8 J/m²"}}, "failed": {"a work of adhesion's change between two substrates": "an error in a change of 0.68 J/m², against a bar of 0.45 and 0.60 for predicting no change"}}, "warnings": ["A barrier below about 1 eV may be no barrier at all, since r²SCAN's Fermi level stops near its own conduction edge, which lies up to 0.8 eV below HSE06's.", "PET-MAD has no spin and distorts iron films, so this placing is little better than random. A defect left in the film can lower the work by about 0.25 J/m².", "The pair was screened for reactions by a potential with no spin, which can miss this metal's.", "There is no spin–orbit coupling, which weakens the bonds of metallic bismuth, and lowers the conduction edge of a compound of lead or bismuth."], "work_of_adhesion_J_per_m2": 1.0, "work_to_part_J_per_m2": 1.0, "work_to_part_before_sides_relax_J_per_m2": 1.02, "work_to_part_by_PET_MAD_J_per_m2": 0.78, "given_back_as_sides_relax_J_per_m2": {"film": 0.01, "ceramic": 0.01}, "contact_angle_degrees": 130, "metal_surface_energy_J_per_m2": 2.84, "ceramic_surface_energy_mean_of_both_faces_J_per_m2": 0.19, "first_layer_above_highest_ceramic_atom_angstrom": 2.52, "first_layer_to_nearest_ceramic_atom": {"Fe–Pb": {"least_angstrom": 2.67, "mean_angstrom": 3.02, "film_atoms": 8, "film_atoms_near_the_least": 5, "near_means_within_angstrom": 0.35}, "Fe–O": {"least_angstrom": 3.73, "mean_angstrom": 3.87, "film_atoms": 8, "film_atoms_near_the_least": 7, "near_means_within_angstrom": 0.35}}, "in_the_top_angstrom_of_a_cell_of_the_bare_face": "1 Pb", "area_angstrom2": 47.5, "film_principal_strains": [0.0454, -0.0144], "angle_as_laid_between_film_shortest_in_plane_bond_and_face_shortest_repeat_degrees": 11.3, "k_mesh": [5, 3, 1], "electron_barrier_with_HSE06_edges_eV": 0.59, "ceramic_HSE06_gap_on_its_mesh_eV": 1.89, "barrier_range_over_the_middle_atoms_eV": 0.15, "barrier_definition": "The bulk's HSE06 conduction edge, lined up on the electrostatic potential at the slab's middle atoms, less the slab's r²SCAN+rVV10 Fermi level. The range is the span of those atoms' line-ups. That span is between single sites of a thin, relaxed slab, and isn't the mean's error. In 173 test designs the innermost atoms alone moved the mean by at most about 0.25 eV.", "bulk_HSE06_and_r2SCAN_edges_seconds_on_16_CPUs": 52, "crystals": ["PbO is indexed in P4/nmm, with a = 3.979 Å, c = 5.008 Å, as DFT relaxed it. It started from the Crystallography Open Database's entry 9012701, which PET-MAD relaxed first."], "structure_relaxed_by_PET_MAD": {"cell_angstrom": [[3.979, 3.979, 0.0], [-7.958, 3.979, 0.0], [0.0, 0.0, 26.854]], "elements": ["Pb", "Pb", "Pb", "O", "O", "O", "O", "O", "O", "Pb", "Pb", "Pb", "Pb", "Pb", "Pb", "O", "O", "O", "O", "O", "O", "Pb", "Pb", "Pb", "Fe", "Fe", "Fe", "Fe", "Fe", "Fe", "Fe", "Fe", "Fe", "Fe", "Fe", "Fe", "Fe", "Fe", "Fe", "Fe", "Fe", "Fe", "Fe", "Fe", "Fe", "Fe", "Fe", "Fe", "Fe", "Fe", "Fe", "Fe", "Fe", "Fe", "Fe", "Fe"], "positions_angstrom": [[-3.98, 5.969, 5.5], [-0.001, 1.99, 5.5], [-3.98, 1.99, 5.5], [-3.981, 3.981, 6.695], [-0.002, 0.002, 6.695], [-0.002, 3.981, 6.695], [-1.992, 5.97, 6.697], [1.987, 1.991, 6.697], [-1.992, 1.991, 6.697], [-1.99, 3.979, 7.889], [-5.968, 3.979, 7.889], [1.989, 3.979, 7.889], [-4.0, 5.93, 10.926], [0.054, 2.041, 10.903], [-4.013, 1.973, 10.926], [-4.062, 3.917, 12.151], [0.031, 0.023, 12.015], [0.043, 4.012, 12.164], [-2.049, 5.886, 12.139], [2.015, 2.024, 12.167], [-1.962, 2.039, 12.026], [-2.001, 3.942, 13.305], [-6.007, 3.959, 13.304], [2.046, 4.033, 13.272], [-2.894, 8.148, 15.785], [-0.4, 7.641, 15.809], [-1.08, 9.974, 15.738], [2.41, 4.498, 15.799], [2.006, 7.048, 15.807], [-2.622, 5.518, 15.733], [4.502, 6.617, 15.715], [0.007, 5.152, 15.723], [-3.639, 6.656, 17.491], [-1.158, 6.14, 17.493], [-1.515, 8.68, 17.545], [1.837, 3.088, 17.525], [1.334, 5.629, 17.532], [0.964, 8.19, 17.548], [3.908, 5.253, 17.504], [3.475, 7.732, 17.506], [-3.071, 8.156, 19.336], [-0.584, 7.659, 19.336], [-1.082, 10.146, 19.336], [2.4, 4.674, 19.336], [1.902, 7.161, 19.336], [-2.574, 5.669, 19.336], [4.389, 6.664, 19.336], [-0.087, 5.172, 19.336], [-4.066, 7.161, 21.354], [-1.579, 6.664, 21.354], [-2.076, 9.151, 21.354], [1.405, 3.68, 21.354], [0.908, 6.167, 21.354], [0.41, 8.653, 21.354], [3.394, 5.669, 21.354], [2.897, 8.156, 21.354]]}, "structure_relaxed_by_DFT": {"cell_angstrom": [[3.979, 3.979, 0.0], [-7.958, 3.979, 0.0], [0.0, 0.0, 26.854]], "elements": ["Pb", "Pb", "Pb", "O", "O", "O", "O", "O", "O", "Pb", "Pb", "Pb", "Pb", "Pb", "Pb", "O", "O", "O", "O", "O", "O", "Pb", "Pb", "Pb", "Fe", "Fe", "Fe", "Fe", "Fe", "Fe", "Fe", "Fe", "Fe", "Fe", "Fe", "Fe", "Fe", "Fe", "Fe", "Fe", "Fe", "Fe", "Fe", "Fe", "Fe", "Fe", "Fe", "Fe", "Fe", "Fe", "Fe", "Fe", "Fe", "Fe", "Fe", "Fe"], "positions_angstrom": [[-3.98, 5.969, 5.5], [-0.001, 1.99, 5.5], [-3.98, 1.99, 5.5], [-3.981, 3.981, 6.695], [-0.002, 0.002, 6.695], [-0.002, 3.981, 6.695], [-1.992, 5.97, 6.697], [1.987, 1.991, 6.697], [-1.992, 1.991, 6.697], [-1.99, 3.979, 7.889], [-5.968, 3.979, 7.889], [1.989, 3.979, 7.889], [-3.998, 5.955, 10.608], [0.087, 2.07, 10.622], [-3.992, 1.956, 10.61], [-4.06, 3.915, 11.788], [0.078, 0.05, 11.736], [0.061, 4.026, 11.894], [-2.047, 5.881, 11.799], [2.052, 2.054, 11.886], [-1.94, 2.049, 11.734], [-2.016, 3.959, 12.987], [-5.973, 3.949, 12.985], [2.084, 4.063, 12.999], [-2.958, 7.985, 15.549], [-0.468, 7.506, 15.502], [-0.952, 10.016, 15.487], [2.544, 4.537, 15.588], [2.011, 6.993, 15.553], [-2.447, 5.504, 15.496], [4.484, 6.481, 15.501], [0.064, 5.027, 15.49], [-3.937, 6.987, 17.522], [-1.445, 6.496, 17.509], [-1.931, 8.986, 17.514], [1.535, 3.501, 17.522], [1.035, 5.993, 17.523], [0.553, 8.487, 17.508], [3.542, 5.514, 17.535], [3.043, 7.996, 17.512], [-2.927, 7.983, 19.532], [-0.44, 7.486, 19.532], [-0.937, 9.973, 19.532], [2.544, 4.502, 19.532], [2.047, 6.989, 19.532], [-2.43, 5.497, 19.532], [4.534, 6.491, 19.532], [0.057, 4.999, 19.532], [-3.922, 6.989, 21.551], [-1.435, 6.491, 21.551], [-1.932, 8.978, 21.551], [1.549, 3.507, 21.551], [1.052, 5.994, 21.551], [0.555, 8.481, 21.551], [3.539, 5.497, 21.551], [3.042, 7.983, 21.551]]}, "notes_on_the_results": {"warnings": ["The ceramic itself would cleave for less than the work of adhesion, at 0.38 J/m²."]}, "run_times": ["search of a film's placings with PET-MAD (56 atoms): 72 s on 16 vCPUs (AMD EPYC).", "r²SCAN+rVV10 relaxation of a slab, 6 runs (24 to 56 atoms): 27 to 875 s each on 16 vCPUs (AMD EPYC, Intel Xeon).", "r²SCAN+rVV10 levels of a slab (56 atoms): 87 s on 16 vCPUs (AMD EPYC)."]}